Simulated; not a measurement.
{"formula": "Sr3Cu2Sc2O5S2", "space_group": "I4/mmm", "property": "the gap and the moments in a hybrid functional", "method": {"name": "a hybrid functional, starting from the crystal as relaxed in r²SCAN", "program": "dft", "settings": {"hybrid": "B3LYP"}, "run_in": "B3LYP", "as_run": ["The DFT code calculated the crystal as relaxed in r²SCAN, with no atom moved, in B3LYP, which has 20% exact exchange at every range, with parameters fitted to molecules."], "in_general": "Bands and any moments are made self-consistent in the hybrid from the ground state's magnetic order, with atoms held and without spin–orbit coupling. The less a crystal screens, the more exact exchange it needs. In our tests against 125 nonmagnetic solids' measured gaps, HSE06 was mostly nearer where PBE0 gave under 5 eV, which averaged 0.5 too wide. PBE0 was nearer above. Beyond 6.5 eV both fell short. The DFT code gives the levels and the moments, and our own scripts find the band edges among them."}, "notes": ["The DFT code calculated the crystal as relaxed in r²SCAN, with no atom moved, in B3LYP, which has 20% exact exchange at every range, with parameters fitted to molecules."], "structure": {"cell": {"a": 4.068, "c": 25.936}, "sites": [["Sr", "2a", 0, 0, 0], ["Sr", "4e", 0, 0, 0.1445], ["Cu", "4d", 0, 0.5, 0.25], ["Sc", "4e", 0, 0, 0.4237], ["O", "2b", 0, 0, 0.5], ["O", "8g", 0, 0.5, 0.0864], ["S", "4e", 0, 0, 0.3009]], "relaxed_in": "r²SCAN", "starting_structure": "a measured one from the Crystallography Open Database"}, "values": {"band_gap_by_B3LYP_in_eV": 3.5}, "notes_on_the_results": {"notes": ["Band gap (B3LYP): 3.50 eV, direct, at Γ. r²SCAN's own gap is 2.26 eV, and direct."]}, "run_times": {"this_calculation": ["B3LYP single point with band energies (14 atoms, 49 k-points, bands at 1 k-point): 63 s on 16 vCPUs (Intel Xeon)."]}}